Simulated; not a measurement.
{"material": "amorphous C₅₇Si₂₇H₁₆ at 2.452 g/cm³", "nominal_atomic_percent": {"C": 57.0, "H": 16.0, "Si": 27.0}, "how_its_cells_were_made": "Learned potentials (NEPs) cooled 6 melts of about 112 atoms (starting temperature 3800 to 4000 K) at 8.3 to 33 K/ps, at the stated density. Of several coolings of each, the amorphous one of lowest energy was annealed by the learned potential PET-MAD. The amorphous ones were 4 from NEP89 and 2 from the NEP fitted to PBEsol. VASP, in r²SCAN+rVV10 without spin, then relaxed each glass's atoms at 0 K. Springs hindered gas molecules from forming while it was hot. The density is an input. So fast a quench leaves far more dangling bonds than a real film has, and the composition may really crystallise or unmix.", "cell": "Number 2 of 6. One cell's values scatter about the glass's.", "atoms_in_the_cell": {"C": 65, "H": 18, "Si": 31}, "structure": {"method": "A learned potential's quench, last relaxed in r²SCAN+rVV10 by our DFT code.", "cubic_cell_side_angstrom": 10.418, "positions_angstrom": {"C": [[6.43, 1.08, 0.22], [7.27, 9.75, 8.88], [3.68, 3.45, 7.34], [0.88, 2.43, 3.15], [10.11, 7.38, 4.59], [7.81, 2.77, 8.64], [5.87, 3.81, 1.74], [6.7, 5.11, 1.33], [8.11, 5.22, 2.07], [6.43, 6.71, 8.94], [10.04, 3.27, 7.52], [5.51, 3.37, 4.38], [0.09, 2.1, 8.29], [0.09, 8.95, 2.85], [6.16, 4.87, 4.69], [10.04, 0.03, 4.4], [9.88, 2.12, 9.63], [4.01, 4.84, 3.41], [4.4, 4.3, 1.98], [0.96, 8.18, 4.96], [2.18, 1.99, 2.68], [2.75, 0.65, 2.85], [1.38, 4.14, 4.89], [0.14, 6.95, 7.72], [7.88, 0.35, 5.54], [4.27, 0.8, 2.73], [1.85, 9.72, 7.71], [4.08, 3.66, 4.29], [4.49, 0.41, 8.28], [8.09, 7.9, 0.47], [10.12, 9.95, 1.76], [6.26, 2.91, 2.99], [4.96, 8.96, 0.4], [0.76, 9.48, 4.15], [9.02, 4.81, 5.3], [8.99, 6.87, 7.56], [6.44, 3.41, 8.81], [0.74, 2.71, 4.76], [5.1, 5.76, 4.0], [9.25, 10.29, 5.48], [9.85, 7.77, 3.12], [9.83, 3.59, 10.26], [8.75, 3.84, 8.1], [9.48, 9.41, 6.62], [3.66, 10.04, 5.39], [5.66, 6.29, 1.55], [6.28, 5.17, 6.27], [7.72, 2.86, 3.52], [7.76, 0.48, 9.95], [6.95, 8.28, 5.98], [0.59, 3.79, 2.5], [5.79, 2.39, 5.52], [4.3, 5.56, 1.11], [1.67, 1.75, 5.6], [1.09, 4.81, 3.49], [8.96, 4.57, 9.44], [4.94, 8.08, 3.32], [2.97, 6.31, 1.35], [8.42, 1.72, 9.31], [4.19, 7.76, 6.79], [2.24, 7.45, 4.43], [7.05, 9.95, 2.58], [5.38, 6.83, 2.97], [3.76, 2.61, 10.26], [8.51, 2.19, 2.36]], "H": [[1.24, 3.84, 1.61], [0.43, 10.01, 0.94], [1.81, 9.56, 8.79], [2.29, 10.29, 2.23], [0.44, 3.97, 10.2], [10.32, 1.4, 10.33], [0.41, 4.04, 7.49], [4.41, 5.34, 0.04], [3.06, 7.36, 1.08], [3.4, 7.08, 7.14], [2.2, 5.88, 0.69], [3.26, 4.31, 7.89], [9.54, 5.48, 9.3], [3.42, 3.65, 10.14], [0.45, 6.92, 8.78], [10.3, 6.36, 0.94], [0.66, 6.1, 7.25], [4.6, 6.24, 4.85]], "Si": [[5.65, 2.7, 10.34], [9.06, 6.81, 1.66], [0.13, 5.59, 4.8], [0.69, 8.58, 6.86], [7.6, 2.07, 5.24], [3.64, 2.54, 1.74], [6.77, 9.66, 4.48], [4.96, 0.73, 4.64], [3.48, 1.89, 8.53], [8.34, 9.63, 1.11], [7.68, 9.77, 7.1], [2.88, 3.28, 5.63], [3.85, 8.23, 4.9], [3.69, 9.6, 7.2], [5.53, 3.59, 7.09], [7.95, 7.81, 9.01], [5.52, 10.17, 9.62], [9.57, 3.08, 5.7], [7.08, 5.06, 9.73], [8.74, 7.82, 5.95], [6.86, 1.31, 2.05], [2.18, 0.23, 4.59], [7.84, 4.68, 3.88], [9.3, 3.73, 1.64], [9.91, 1.08, 2.87], [5.18, 9.55, 2.1], [6.05, 7.57, 0.24], [1.43, 1.14, 7.44], [5.86, 6.96, 7.0], [2.47, 6.02, 3.18], [8.16, 5.23, 6.88]]}}, "density": {"method": "It's an input.", "g_per_cm3": 2.45}, "pressure": {"method": "The static pressure at that density, in r²SCAN+rVV10 by our DFT code.", "known_error": "It was within 1.5 GPa of VASP's in 19 films. It depends on the quench, and isn't a prediction of a deposited film's stress.", "gpa": -1.6}, "thermal_conductivity": {"method": "Calculated by the harmonic theory of Allen and Feldman, in r²SCAN+rVV10 without spin, by our plane-wave PAW DFT code. That relaxed the cell's atoms again at its volume, to 0.003 eV/Å, and found its force constants by perturbation theory, at 500 eV and the k-point (¼, ¼, ¼). They were interpolated to 4×4×4 wavevectors. The long-ranged forces of the Born charges are left out in this cell, where the filled and empty levels at that k-point, which may be a defect's, lie within 0.5 eV, and the levels there are smeared by 0.05 eV. A mode's diffusivity sums its couplings to the others by the heat flux, and we gave that sum's delta function a Gaussian's standard deviation of 2 meV, which is four spacings of the lower half of the modes. The modes have Bose–Einstein statistics, and the structure is frozen at every temperature. Anharmonicity, the long free paths of sound waves, any electrons' heat and a film's interfaces are left out.", "known_error": "It failed its check, and can read far too low. For 17 films of silicon nitride, silicon and carbon at room temperature, it gave a median 0.7 of the measured value, and 0.4 to 1.0 for eight in ten. It told them apart no better than one constant does. Hydrogenated silicon came out at a third of the measured value, and a bulk diamond-like carbon at under a tenth. Three carbon films read 0.8 to 1.5 at room temperature, and 0.4 to 0.9 at 100 K.", "cautions": ["Some of these results are doubtful; see the notes after them."], "at_300_k_w_per_m_k": 1.03, "along_x_y_and_z_at_300_k_w_per_m_k": [0.923, 1.13, 1.04], "by_temperature_w_per_m_k": {"100 K": 0.419, "150 K": 0.656, "200 K": 0.827, "250 K": 0.946, "300 K": 1.03, "400 K": 1.14, "500 K": 1.2, "600 K": 1.23}, "notes_on_the_results": {"cautions": ["In this cell, halving or doubling the Gaussian changes the value at 300 K by 11%.", "In this cell, halving or doubling the Gaussian changes the value at 100 K by 24%."]}}, "run_times": ["r²SCAN+rVV10 relaxation, perturbation theory and Allen–Feldman sums in our DFT code (114 atoms): 594 s on 16 vCPUs (AMD EPYC)."]}